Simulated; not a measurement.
{"formula": "Ba2AgZn3", "space_group": "Fmmm", "property": "plasma frequency and Fermi velocity", "method": {"name": "r²SCAN", "program": "The DFT code and BoltzTraP2 26.3.1", "known_error": "In our tests on 28 metals, its plasma frequencies missed the measured ones by 13% in the median and were mostly too high, most of all in the magnets Fe and FeSn, at 1.7 and 2.6 times the measured."}, "notes": ["BoltzTraP2 interpolated the bands from 5267 irreducible k-points. The sums over the Fermi surface are at 300 K, without spin–orbit coupling. The plasma frequency is Drude's, unscreened. All electrons are taken to have one mean free path λ, which isn't calculated. Correlations that make electrons heavier are left out."], "values": {"plasma_frequency_eV": 3.87, "rms_fermi_velocity_1e5_m_per_s": 5.19, "resistivity_times_mean_free_path_1e-16_ohm_m2": 18.8, "lowest_plasma_frequency_eV": 3.58, "highest_plasma_frequency_eV": 4.06, "resistivity_times_mean_free_path_along_best_axis_1e-16_ohm_m2": 18.5, "resistivity_times_mean_free_path_along_worst_axis_1e-16_ohm_m2": 19.2}, "structure": {"cell": {"a": 9.163, "b": 9.318, "c": 16.096}, "sites": [["Ba", "8f", 0.25, 0.25, 0.25], ["Ba", "8g", 0.242, 0, 0], ["Ag", "8i", 0, 0, 0.1676], ["Zn", "8i", 0, 0, 0.3366], ["Zn", "16m", 0, 0.2443, 0.4177]], "relaxed_in": "r²SCAN", "starting_structure": "a calculated one from the Alexandria database"}, "ground_state": {"method": "r²SCAN", "program": "dft", "energy_above_hull_meV_per_atom": 27, "magnetic_order": "none"}, "notes_on_the_results": {"notes": ["The plasma frequency is 4.06 eV along c, 3.94 along b and 3.58 along a, with a root mean square of 3.87. On their own k-mesh, these sums have 0.61 states per eV and atom at the Fermi level.", "The resistivity times λ is 18.5 × 10⁻¹⁶ Ω m² along c, 18.8 along b and 19.2 along a, with a harmonic mean of 18.8."]}, "run_times": {"this_property": ["r²SCAN single point with band energies, 15 runs (12 atoms, 147 k-points): from 12 s (bands at 45 k-points) to 72 s (bands at 1,316 k-points) on 16 vCPUs (AMD EPYC), summing to 12 min.", "BoltzTraP2, band interpolation and Boltzmann transport, 5 runs (12 atoms, 8 bands): from 4 s (45 irreducible k-points) to 22 s (1,797 irreducible k-points) on 4 vCPUs (AMD EPYC), summing to 47 s.", "BoltzTraP2, band interpolation and Boltzmann transport (12 atoms, 8 bands, 5,267 irreducible k-points): 90 s on 32 vCPUs (AMD EPYC).", "Together these used 4.0 vCPU-hours."]}}